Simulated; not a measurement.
{"formula": "Cu2GeSe3", "space_group": "Cc", "property": "point defect", "of": {"defect": "Sb on Ge's site"}, "method": {"name": "HSE06 supercell at one k-point, with the atoms held where r²SCAN left them after a search in PBEsol, and corrected for its size", "program": "VASP 6.6.1, with our DFT code for the band gap and the permittivities, our DFT code for the step to the valence-band top, and pydefect 0.10.1 for the correction", "known_error": "Twenty donors' levels were 0.13 eV from measured ones on average, but the eight deeper than 0.1 eV were 0.3 off and the worst 1.2; those tests had no host whose gap r²SCAN closes. Any check of this hybrid's levels against measurement, here or in the notes, used r²SCAN's step from the supercell's highest filled level to the valence-band top. None was repeated with the hybrid's own step, which is used here. That step is calculated in our DFT code, and is taken to be the same in VASP."}, "notes": ["Only the nearest neighbours are listed, so longer bonds may be left out.", "The remaining notes are on the crystal's structure and ground state.", "r²SCAN puts Cu's and Ag's filled d levels too high, so such a compound's gap is typically 0.6 to 1.1 eV too narrow, and can close."], "caution": "Some of these results are doubtful; see the notes after them.", "structure": {"cell": {"a": 6.784, "b": 11.822, "c": 6.826, "beta": 109.16}, "sites": [["Cu", "4a", 0, 0.0842, 0], ["Cu", "4a", 0.0117, 0.2521, 0.5025], ["Ge", "4a", 0.0228, 0.4129, 0.0196], ["Se", "4a", 0.3798, 0.0847, 0.1314], ["Se", "4a", 0.3851, 0.2498, 0.6321], ["Se", "4a", 0.3931, 0.4151, 0.1281]], "relaxed_in": "r²SCAN", "starting_structure": "a measured one from the Crystallography Open Database"}, "values": {"host_band_gap_eV": 0.46, "stable_charges": [0, -1], "further_charges_may_be_stable": true, "transition_levels": [{"charges": "0/-1", "above_valence_band_eV": null, "below_conduction_band_eV": null}]}, "ground_state": {"method": "r²SCAN", "program": "our DFT code", "energy_above_hull_meV_per_atom": 12, "magnetic_order": "none"}, "notes_on_the_results": {"notes": ["Charges from +1 to −1 were calculated, in a supercell of 48 atoms whose images lie 10.4 Å apart. There, at one mean-value k-point, away from Γ, VASP relaxed ten defect structures with PBEsol, and then, with r²SCAN, the best at each charge that the defect held. A relaxation stops, often at its first step in the second functional, once it is predicted to gain under 4 meV more in the first or 8 meV in the second, and that gain is counted. One that runs out of steps may have up to 50 meV left. The size correction (after Kumagai and Oba) uses a static permittivity of 14.4 to 19.3 by axis, from our DFT code's perturbation theory with r²SCAN. That functional gives this crystal a direct gap of only 0.12 eV, so the permittivity is a rough one, from a coarse k-mesh that avoids the points of high symmetry.", "VASP then ran HSE06 on three of the defect's structures and on the perfect cell, with the atoms held. Those are the states that were stable in r²SCAN or might become so, and the hybrid hasn't tested any other charge. The valence-band top is the perfect cell's highest level, moved by HSE06's own step from its k-point to the true top, and the gap of 0.5 eV is HSE06's by our DFT code. The step from the perfect cell's highest filled level to the valence-band top is 0.09 eV, by two HSE06 runs in our DFT code on r²SCAN's structures: the perfect supercell at its one k-point, and the crystal's own cell on a k-mesh. Having only one k-point shifts that level, usually downwards through the exact exchange, and counting the step from it cancels that error.", "A carrier is widely spread in the hybrid. In so small a cell its exchange with itself and the size correction then make its level too deep, so that isn't settled. In our tests such acceptors came out 0.15 to 0.35 eV deeper than measured.", "A charge of +1 isn't counted, since its last carriers are probably the band's own, which only so small a cell holds near the defect.", "As the Fermi level rises through the gap, the defect's charge seems to go from +1 to 0, then −1. (+1/0) isn't settled, and came out 0.14 eV above the valence-band top and 0.32 eV below the conduction-band bottom. (0/−1) isn't settled, and came out 0.20 eV above the valence-band top and 0.26 eV below the conduction-band bottom.", "Counting from the valence-band top, the study from r²SCAN's energies, in the same gap, has (0/−1) not settled.", "At a charge of +1, it has 4 Se at 2.59 to 2.91 Å, where Ge had 4 Se at 2.37 to 2.51 Å. At a charge of 0, with one unpaired electron and 38% of the atoms' spin on two Se, it has 4 Se at 2.61 to 2.92 Å, where Ge had 4 Se at 2.37 to 2.51 Å, and lies 0.3 Å off the site. At a charge of −1, it has 4 Se at 2.63 to 2.99 Å, where Ge had 4 Se at 2.37 to 2.51 Å, and lies 0.4 Å off the site.", "At a charge of +1 a carrier has a wide orbital, which in so small a cell gains up to 0.13 eV too much by exchange with itself, so it may be bound that much less."]}, "run_times": {"this_property": ["Our DFT code, r²SCAN single point (12 atoms, 36 k-points): 11 s on 4 vCPUs (Intel Xeon 6975P-C).", "Our DFT code, HSE06 single point with band energies, 2 runs (12 atoms, 4×4×4 k-mesh): 3.0 min (bands at 4 k-points) and 3.8 min (bands at 5 k-points) on 16 vCPUs (AMD EPYC).", "Our DFT code, HSE06 single point (12 atoms, 4×4×4 k-mesh): 2.2 min on 16 vCPUs (AMD EPYC).", "Our DFT code, r²SCAN single point with band energies (12 atoms, 80 k-points, bands at 4 k-points): 23 s on 4 vCPUs (AMD EPYC).", "Our DFT code, r²SCAN DFPT permittivity and Born charges with their ground state (12 atoms, 36 k-points): 4.6 min on 16 vCPUs (AMD EPYC).", "Our DFT code, r²SCAN DFPT Γ-point phonons with their ground state (12 atoms, 36 k-points): 34 min on 16 vCPUs (AMD EPYC).", "pydefect, finite-size charge corrections, 11 runs: 2 to 3 s each on 4 vCPUs, summing to 28 s.", "Our DFT code, HSE06 single point of the perfect supercell for the step to the valence-band top (48 atoms, 1 k-point): 15 s on 16 vCPUs (Intel Xeon).", "Our DFT code, HSE06 single point with band edges for the step to the valence-band top (12 atoms, 100 k-points): 35 s on 16 vCPUs (Intel Xeon).", "Its runs, timed or not, include those on the perfect crystal, and the semilocal search for the defect's structures."]}}